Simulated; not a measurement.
{"formula": "Ca2SnO2S2", "space_group": "C2/m", "property": "Seebeck coefficient against doping and temperature", "of": {"carriers": "electrons"}, "method": {"name": "Boltzmann equation at a constant relaxation time, on HSE06's bands with spin–orbit coupling, as our own script fitted them to its levels and r²SCAN's", "program": "The DFT code and BoltzTraP2 26.3.1", "known_error": "In our only tests with gaps over 1 eV in r²SCAN, on three oxides and TiCoSb, whose gaps reach 2.2 eV, it fell short of all 14 measured coefficients, typically by a third."}, "notes": ["BoltzTraP2 interpolated the bands from 608 k-points that symmetry leaves distinct, and misses further points near the edges by about 1 meV.", "Each mass is that of one parabolic band with as many electrons and the same conductivity or Seebeck coefficient.", "The values without an axis are for grains of all orientations side by side. In so low a symmetry the axes are the conductivity's principal ones, which are found anew at each doping and temperature.", "While one sign of carrier conducts, the coefficient depends on how the relaxation time changes with energy, and not on its length. The second set of values has scattering in proportion to the density of states, which in doped crystals missed measurements by more, nearly always falling short, and sometimes had the wrong sign.", "The highest power factor is sought among the dopings of 10¹⁷ to 10²¹ per cm³ that give the coefficient the carriers' own sign, and leave the Fermi level within 0.5 eV of the gap.", "Doping only moves the Fermi level in the static crystal's bands, which is crude at 10²¹ per cm³. Phonon drag and polarons are left out, and whether the crystal can be so doped or so heated isn't calculated.", "The remaining notes are on the crystal's structure and ground state.", "The gap in r²SCAN is typically 20 to 30% too narrow, by our tests."], "structure": {"cell": {"a": 11.977, "b": 3.708, "c": 6.76, "beta": 122.36}, "sites": [["Ca", "4i", 0.1956, 0, 0.7405], ["Sn", "2a", 0, 0, 0], ["O", "4i", 0.1849, 0, 0.0724], ["S", "4i", 0.436, 0, 0.6849]], "relaxed_in": "r²SCAN", "starting_structure": "a calculated one from the Alexandria database"}, "values": {"net_doping_per_cm3": [1e+18, 1e+19, 1e+20, 1e+21], "seebeck_coefficient_microvolt_per_K": {"300 K": [-620, -422, -230, -67], "600 K": [-697, -499, -302, -115], "900 K": [-737, -539, -341, -148]}, "seebeck_coefficient_with_scattering_by_density_of_states_microvolt_per_K": {"300 K": [-572, -376, -190, -62], "600 K": [-670, -472, -277, -102], "900 K": [-717, -519, -322, -135]}, "seebeck_coefficient_by_axis_microvolt_per_K": {"best conducting": {"300 K": [-625, -427, -235, -70], "600 K": [-704, -506, -309, -122], "900 K": [-746, -548, -350, -159]}, "second": {"300 K": [-629, -431, -238, -66], "600 K": [-697, -498, -300, -102], "900 K": [-723, -524, -326, -122]}, "third": {"300 K": [-576, -378, -182, -28], "600 K": [-644, -446, -249, -79], "900 K": [-692, -494, -297, -121]}}, "conductivity_over_relaxation_time_1e18_per_ohm_m_s": {"300 K": [0.02, 0.2, 2.0, 19], "600 K": [0.019, 0.19, 1.9, 18], "900 K": [0.018, 0.18, 1.8, 17]}, "conductivity_over_relaxation_time_by_axis_1e18_per_ohm_m_s": {"best conducting": {"300 K": [0.038, 0.38, 3.8, 37], "600 K": [0.038, 0.38, 3.8, 37], "900 K": [0.037, 0.37, 3.7, 37]}, "second": {"300 K": [0.015, 0.15, 1.5, 16], "600 K": [0.015, 0.15, 1.5, 14], "900 K": [0.014, 0.14, 1.4, 13]}, "third": {"300 K": [0.0077, 0.076, 0.69, 3.0], "600 K": [0.0048, 0.048, 0.45, 2.8], "900 K": [0.0036, 0.036, 0.35, 2.6]}}, "fermi_level_above_the_conduction_band_bottom_eV": {"300 K": [-0.12, -0.06, 0.0, 0.13], "600 K": [-0.3, -0.18, -0.05, 0.12], "900 K": [-0.49, -0.31, -0.13, 0.1]}, "conductivity_mass_in_electron_masses": {"300 K": [1.4, 1.4, 1.4, 1.5], "600 K": [1.5, 1.5, 1.5, 1.6], "900 K": [1.5, 1.5, 1.5, 1.6]}, "seebeck_mass_in_electron_masses": {"300 K": [2.7, 2.7, 2.7, 2.3], "600 K": [2.4, 2.4, 2.4, 2.1], "900 K": [2.2, 2.2, 2.2, 2.0]}, "highest_power_factor_over_relaxation_time_1e10_W_per_m_K2_s": {"300 K": 13, "600 K": 26, "900 K": 39}, "doping_at_that_power_factor_per_cm3": {"300 K": 3e+20, "600 K": 5e+20, "900 K": 8e+20}, "seebeck_coefficient_at_that_power_factor_microvolt_per_K": {"300 K": -150, "600 K": -165, "900 K": -170}, "gap_of_these_bands_eV": 3.41}, "ground_state": {"method": "r²SCAN", "program": "dft", "energy_above_hull_meV_per_atom": 64, "magnetic_order": "none"}, "notes_on_the_results": {"notes": ["The bands are r²SCAN's, corrected by a fit to HSE06's own levels at 83 k-points. Near the edges the fit misses a point that is left out of it by about 15 meV, on average.", "The bands have a gap of 3.41 eV, against a gap of 2.77 eV in r²SCAN with spin–orbit coupling.", "Within 0.3 eV of their bottom, the conduction bands have minima at the zone-boundary point k = (0.5, 0.5, 0) (2 valleys) and at Γ (one valley, 0.21 eV higher). Here k is in the reciprocal axes of the conventional cell. Near the valence band's top the fit misses one of HSE06's own levels by 46 meV. Valleys with a barrier of under 15 meV between them count as one."]}, "run_times": {"this_property": ["r²SCAN+SOC single point with band energies, 7 runs (7 atoms, 72 k-points): from 7 s (bands at 15 k-points) to 45 s (bands at 206 k-points) on 16 vCPUs (Intel Xeon), summing to 2.5 min.", "Gaussian-process model of a hybrid's correction to the bands, 4 runs: 2 to 3 s each on 4 vCPUs (AMD EPYC), summing to 10 s.", "HSE06+SOC single point with band energies, 3 runs (7 atoms, 45 k-points, light settings): from 56 s (bands at 20 k-points) to 60 s (bands at 28 k-points) on 16 vCPUs (Intel Xeon), summing to 2.9 min.", "BoltzTraP2, band interpolation and Boltzmann transport (7 atoms, 6 bands, 608 irreducible k-points): 9 s on 4 vCPUs (AMD EPYC).", "BoltzTraP2, band interpolation and search for valleys (7 atoms, 6 bands, 608 irreducible k-points): 7 s on 4 vCPUs (AMD EPYC).", "Together these used 87 vCPU-minutes."]}}